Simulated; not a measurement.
{"fragment": "CH2NHC", "formula": "C2H3N", "face": "Ru(10-11)", "about": "Part of a network of reactions for the thermal atomic layer deposition of Ru on itself. The slab was cut from the crystal at rev-vdW-DF2's lattice (a = 2.711, c = 4.276 Å), and is 6.5 Å thick, with its lowest 50% of atoms held. In rev-vdW-DF2 its surface energy is 10% above that of the lowest face that was tried, (0001). In rev-vdW-DF2's tests of this slab with Cl, CO and an adatom, a finer k-mesh than the energies' moved an energy of adsorption by up to 0.02 eV (1.0%), a wider cell (where the site was the same) by 0.008 eV (0.4%), and more held layers by 0.09 eV (4.8%), where the percentages are of those energies' mean size.", "method": "Plane-wave PAW DFT. rev-vdW-DF2 made the structures and vibrations, from starts that learned potentials proposed, and r²SCAN+rVV10, optB88-vdW and RPBE are single points on those structures. optB88-vdW is close kin to rev-vdW-DF2, so their agreement shows little, and RPBE has no dispersion, so it binds large fragments too weakly. A star marks what is adsorbed. Each fragment is alone in its cell on a clean face, where a film that grows is crowded and rough. Energies are electronic, with no zero-point energy unless they say so. The slab is Ru56, with its lowest 28 atoms held, in a cell of 0.93 nm² by 22.5 Å, with a dipole correction. Its k-mesh is 2×2 shifted for structures and 3×3 for energies, which are extrapolated from a Gaussian smearing of 0.2 eV. Each energy had a search for lower electronic states. rev-vdW-DF2's also tested for a magnet, and the other methods have spin only where it found one. Free molecules and solids were relaxed in rev-vdW-DF2 too, in cells and meshes of their own, and each method has one cutoff for them and the slab. Atoms count as bonded within 1.22 times the sum of their covalent radii plus 0.1 Å, and hollows of different stacking aren't told apart. Wavenumbers are with the slab held still, so by the reduced mass the stretch of a bond to one of its atoms is too low, by up to about half where that atom is much the lighter.", "search": "The learned potential PET-MAD relaxed 112 starts, which were made by docking it at random sites. It then tried 64 changes to the lowest. Another learned potential relaxed 144 more starts. DFT relaxed 5 of the proposed structures.", "known_errors": ["Against 9 binding energies of H, O and small molecules on Ru, Rh and Ir, derived from measurements, the mean absolute error was 0.33 eV (29% of the mean size) in rev-vdW-DF2, 0.49 (43%) in r²SCAN+rVV10, 0.33 (29%) in optB88-vdW and 0.29 (25%) in RPBE. In rev-vdW-DF2, all of them were too strong. RPBE's error is mostly that of NH₃ and two alkanes, which it binds too weakly or not at all. In rev-vdW-DF2, 7 differences between them of over 0.2 eV (0.61 on average) were 25% off, and 100% had the right sign. So rev-vdW-DF2 missed our pass mark (0.2 eV and 25%, with differences under 50% off and 85% right in sign). Trends between faces are barely tested. No measured case had a halogen, a precursor or a large ligand, or was on Mo or a compound.", "A random 75 early fragments were searched again, about three times as hard and from another seed. In rev-vdW-DF2 that found a state over 0.1 eV lower (3% of a mean formation energy) in 6 of them, by at most 0.8 eV. The larger ones among them had had about 50 to 65 starts on PET-MAD, where later ones have 112."], "first_starts_that_became_something_else_on_PET-MAD": {"CH2NC* + H*": 2, "cyclo[CCH2NH]*": 1, "CCH2NH*": 1}, "formation_energy_eV": {"reaction": "2 CH4(g) + NH3(g) → CH2NHC* + 4 H2(g)", "rev-vdW-DF2": 1.58, "r²SCAN+rVV10": 1.79, "optB88-vdW": 1.71, "RPBE": 2.87, "range": "1.29 eV, 65% of their mean size (0.21 eV without RPBE)", "signs": "agree"}, "in_rev-vdW-DF2": {"bonded": "C to 4 Ru; N to 1 Ru; C to 1 Ru", "bonds_to_the_slab_Å": {"C1–Ru(s)": [2.1, 2.1, 2.18, 2.19], "N2–Ru(s)": [2.17], "C4–Ru(s)": [2.17]}, "own_bonds_Å": {"C1–N2": 1.42, "N2–H3": 1.03, "N2–C4": 1.48, "C4–H5": 1.1, "C4–H6": 1.1}, "bader_charge_e": -0.68, "bader_charges_e": {"C1": -0.22, "N2": -1.01, "H3": 0.4, "C4": 0.09, "H5": 0.03, "H6": 0.03}, "work_function_eV": {"clean": 5.2, "with_it": 4.51}, "d_band_centre_of_the_bonded_atoms_when_clean_eV": -1.38, "largest_move_of_a_slab_atom_Å": 0.12, "wavenumbers_cm-1": "147 237 291 383 441 490 536 579 695 891 979 1097 1138 1316 1385 2918 2987 3349", "poses_and_their_eV_above_it_on_the_structures_mesh": [["C to 4 Ru; N to 1 Ru; C to 1 Ru", 0.0], ["C to 4 Ru; N to 1 Ru; C to 2 Ru", 0.06], ["C to 4 Ru; N to 1 Ru; C to 1 Ru", 0.19], ["C to 3 Ru; N to 1 Ru; C to 1 Ru", 0.21]], "structure_Å": "C1 0.00 0.00 0.83; N2 0.90 -0.60 1.76; H3 0.54 -1.25 2.46; C4 2.23 0.00 1.98; H5 2.13 1.01 2.42; H6 2.81 -0.66 2.64; Ru(s) 1.10 1.41 -0.28; Ru(s) 1.15 -1.38 -0.25; Ru(s) -1.52 1.38 0.07; Ru(s) -1.53 -1.33 0.04; Ru(s) 3.35 0.02 0.12"}, "run_times": ["a search for a fragment's poses with the learned potential PET-MAD (62 atoms): 316 s on 16 vCPUs (AMD EPYC).", "relaxations with a learned potential, and not DFT (62 atoms): 15 s on one shared H100.", "rev-vdW-DF2 relaxation of a slab, 6 runs (56 to 62 atoms): 27 to 274 s each on 16 vCPUs (AMD EPYC, Intel Xeon).", "rev-vdW-DF2 single point on a slab, with a search for lower electronic states, 4 runs (56 to 62 atoms): 19 to 270 s each on 16 vCPUs (AMD EPYC, Intel Xeon).", "r²SCAN+rVV10 single point on a slab, with a search for lower electronic states, 2 runs (56 to 62 atoms): 134 to 205 s each on 16 vCPUs (AMD EPYC, Intel Xeon).", "optB88-vdW single point on a slab, with a search for lower electronic states, 2 runs (56 to 62 atoms): 45 to 75 s each on 16 vCPUs (AMD EPYC).", "RPBE single point on a slab, with a search for lower electronic states, 2 runs (56 to 62 atoms): 36 to 65 s each on 16 vCPUs (AMD EPYC, Intel Xeon).", "rev-vdW-DF2 force constants of an adsorbate by finite differences in the DFT code (62 atoms): 539 s on 16 vCPUs (AMD EPYC)."]}